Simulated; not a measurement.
{"formula": "Li4CoTiO6", "space_group": "C2", "property": "orbital make-up of the electronic states", "method": {"name": "r²SCAN+U (U = 2.3 eV on Co and 1.4 eV on Ti), with Löwdin's projections of the states", "program": "our DFT code", "known_error": "In our tests on eleven compounds of Cr to Ni, VASP's U, which acts on other orbitals than our DFT code's, gave the d states 1 to 9 points more of the valence edge, in one made the lowest empty state another band's, and moved the d states' centre up by up to 0.4 eV and the anion's p down by up to 0.6 in the five where those were compared, while another choice of orbitals often changes a share by 10 to 60% of itself."}, "notes": ["Our DFT code projects the states on free atoms' orbitals, made orthogonal by Löwdin's method, and our own script averages over energy, so counts and shares are approximate.", "A shell's centre is the mean energy of the middle 80% of its filled states, over all its element's atoms, and its marks are the means around their 10% and 90% points. Its count includes its share of the bonds, so a formally empty shell has one too.", "What a shell has below the lowest energy that is counted, as in the 2s bands of N, O and F, is left out, so its count can be short.", "Energies are from the valence-band top, and states are counted down to −12 eV. A shell may have gaps between its marks, so its centre is a mean and needn't be a level. Weight in a distant band can pull a mark far out, and the centre too.", "The U lowers the filled states of the shell that it acts on and raises the empty ones, so these figures depend on its size.", "The shares of the highest filled and the lowest empty state are means over any states that are degenerate with them. Those within 0.3 eV can differ, since a flatter band nearby can outweigh that state.", "The rest of the states lies in shells that aren't named, such as most elements' outer s, or in no orbital, as between the atoms. Most metals' empty p shells aren't projected on, so their neighbours' counts and shares take in part of that weight.", "The remaining notes are on the crystal's structure and ground state.", "In our tests on oxides, the gap in r²SCAN with a U missed measured ones by 0.5 eV on average, and was about as often too wide as too narrow.", "r²SCAN+U can choose the wrong magnetic order, or give one to a crystal that really has none."], "caution": "The crystal's structure or ground state is in some doubt; see the notes after the results.", "values": {"filled_shells": {"Co 3d": {"electrons_per_atom": 6.9, "centre_eV": -3.4, "lower_mark_eV": -5.4, "upper_mark_eV": -0.6}, "Ti 3d": {"electrons_per_atom": 1.9, "centre_eV": -3.16, "lower_mark_eV": -4.7, "upper_mark_eV": -1.4}, "O 2p": {"electrons_per_atom": 5.1, "centre_eV": -2.3, "lower_mark_eV": -4.5, "upper_mark_eV": -0.5}}, "shares_within_0.3_eV_of_the_valence_band_top_percent": {"O 2p": 73, "Co 3d": 25, "Ti 3d": 1, "the rest": 2}, "shares_within_0.3_eV_of_the_conduction_band_bottom_percent": {"Co 3d": 77, "O 2p": 19, "Ti 3d": 2, "the rest": 2}, "shares_of_the_highest_filled_state_percent": {"O 2p": 81, "Co 3d": 18, "the rest": 1}, "shares_of_the_lowest_empty_state_percent": {"Co 3d": 67, "O 2p": 23, "Ti 3d": 4, "the rest": 5}}, "structure": {"cell": {"a": 4.95, "b": 8.605, "c": 5.028, "beta": 109.2}, "sites": [["Li", "2a", 0, 0, 0], ["Li", "2a", 0, 0.3226, 0], ["Li", "2a", 0, 0.6828, 0], ["Li", "2b", 0, 0.1649, 0.5], ["Co", "2b", 0, 0.8324, 0.5], ["Ti", "2b", 0, 0.5001, 0.5], ["O", "4c", 0.2184, 0.6697, 0.7309], ["O", "4c", 0.2392, 0.8412, 0.276], ["O", "4c", 0.2544, 0.4836, 0.2744]], "relaxed_in": "r²SCAN+U (U = 2.3 eV on Co and 1.4 eV on Ti)", "starting_structure": "a calculated one from the Open Quantum Materials Database"}, "ground_state": {"method": "r²SCAN+U", "program": "our DFT code", "energy_above_hull_meV_per_atom": 17, "magnetic_order": "antiferromagnetic"}, "notes_on_the_results": {"notes": ["The remaining notes are on the crystal's structure and ground state.", "The electrons with a U may settle in several states, and this is the lowest that a search found in this cell."]}, "run_times": {"this_property": ["Our DFT code, r²SCAN+U single point with density of states (24 atoms, 108 k-points, 1,008-point k-mesh for the density of states, spin-polarised): 6.0 min on 16 vCPUs (Intel Xeon)."]}}